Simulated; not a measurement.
{"material": "amorphous Ta₀.₉La₀.₁O₂.₄ on GaSb", "family": "amorphous insulators on silicon, germanium and other cubic channels", "design": {"channel": "GaSb", "host": "Ta", "guest": "La", "share": 0.1, "nitrogen": 0}, "what": "one periodic stack of amorphous Ta₀.₉La₀.₁O₂.₄ and GaSb(001), with two interfaces", "formula": "Ga48La4Ta38O113Sb40", "method": "A stack is periodic, with two abrupt interfaces on GaSb(001), and has no native oxide, interlayer, hydrogen or fixed charge. Both of the channel's faces end in Ga. The insulator has just enough extra anions to take the electrons of the faces' cut bonds. The insulator was melted and quenched between the faces by the learned potential PET-MAD, with every mass set to 25 u, under restraints that keep the channel whole, its back bonds free of anions, the anions apart and the film unpolarised. Then r²SCAN relaxed it for up to about eight steps at one k-point, with the channel's inner planes held, and lined up the two sides by the potentials at their atoms. The insulator's edges are medians over 6 cells of the glass alone, which PET-MAD quenched and r²SCAN relaxed. They are from PBE0 with 1/ε∞ of exact exchange, in one snapshot of PET-MAD's zero-point and 300 K vibrations. The channel's edges are HSE06's at r²SCAN's lattice, with the valence edge raised as spin–orbit coupling raises r²SCAN's. The code is our DFT code, but for the channel's lattice and spin–orbit shift and the glass's ε∞, which are VASP's.", "check_against_measurements": {"summary": "This method failed its check, against internal photoemission from one group on 12 channels and photoemission from seven groups on silicon. Between channels, a change in the insulator's conduction edge over the channel's valence edge was 0.68 eV off (root mean square), where 0.5 was allowed and predicting no change gives 0.70. A change of insulator was 0.69 eV off for electrons, against 0.64, and 0.87 for holes, against 0.92. Without silica, both were about twice as far off as predicting no change. Against internal photoemission, the conduction edges of insulators other than silica lay 0.5 eV too low on silicon, on average, and 0.5 eV too high on germanium. Barriers for holes were 0.7 eV too high on average, and Al₂O₃'s and HfO₂'s on silicon 0.9 to 2.3 eV too high. Nine of the alloy channels weren't compared, SiGe among them. The channel's gap, which the barrier for electrons subtracts, is unchecked, as are the density, the permittivity and the bonds.", "properties": {}}, "caveats": ["The potential feels no long-range field, and it sets where the ions near the interface end up, and so the interface's dipole. Melting eight pairs again in r²SCAN moved their mean barriers by up to 0.7 eV, and the standard errors leave that out.", "A stack has a gap if r²SCAN gives it over 0.3 eV at its one k-point. The others are averaged in, and the mean is unsound if they are the majority.", "By our own rule, a cell is partly crystallised if its cations' strongest Bragg peak is over half a perfect crystal's. Glassy ones have 0.15 to 0.4 of it, and some lie between.", "The hybrid's gaps of these glasses can miss those of real films by about 2 eV either way. Silica's is 9.9 eV against a measured 8.9 (Afanas'ev and Stesmans, 2000)."], "this_stack": {"electron_barrier_ev": 1.368, "hole_barrier_ev": 3.687, "r2scan_gap_at_one_k_point_ev": 0.921}, "mean_of_all_stacks": {"electron_barrier_ev": 1.323, "hole_barrier_ev": 3.733, "percent_with_a_gap": 100.0}, "partly_crystallised": false, "strongest_bragg_peak_of_the_cations": 0.162, "mean_atom_of_the_channel_faces": {"bonds_to_insulator_anions": 2.062, "bonds_to_insulator_cations": 0.0, "bonds_along_the_face": 0.0, "share_with_under_four_bonds": 0.062}, "largest_force_left_ev_angstrom": 0.045, "quench_ps": 13.8, "structure_from_learned_potential": {"lattice_angstrom": [[12.272, 0.0, 0.0], [0.0, 12.272, 0.0], [0.0, 0.0, 34.351]], "sites_fractional": [["Ga", 0.0347, 0.0432, 0.4287], ["Ga", 0.2268, 0.2135, 0.4475], ["Ga", 0.0029, 0.4728, 0.4583], ["Ga", 0.3152, 0.7908, 0.4466], ["Ga", 0.5084, 0.9716, 0.4413], ["Ga", 0.7775, 0.297, 0.4723], ["Ga", 0.5084, 0.5085, 0.4465], ["Ga", 0.76, 0.795, 0.4443], ["Sb", 0.1255, 0.3697, 0.4047], ["Sb", 0.3807, 0.118, 0.4047], ["Sb", 0.1438, 0.8738, 0.4025], ["Sb", 0.3731, 0.6222, 0.4018], ["Sb", 0.6459, 0.3735, 0.411], ["Sb", 0.868, 0.1468, 0.3997], ["Sb", 0.6312, 0.8742, 0.3906], ["Sb", 0.8848, 0.6282, 0.413], ["Ga", 0.0027, 0.2532, 0.3562], ["Ga", 0.2548, 0.0034, 0.3566], ["Ga", 0.0042, 0.7501, 0.361], ["Ga", 0.2446, 0.498, 0.3583], ["Ga", 0.5067, 0.2504, 0.3615], ["Ga", 0.7618, 0.0108, 0.3547], ["Ga", 0.4957, 0.7437, 0.3554], ["Ga", 0.7587, 0.507, 0.3622], ["Sb", 0.125, 0.125, 0.3126], ["Sb", 0.375, 0.375, 0.3126], ["Sb", 0.125, 0.625, 0.3126], ["Sb", 0.375, 0.875, 0.3126], ["Sb", 0.625, 0.125, 0.3126], ["Sb", 0.875, 0.375, 0.3126], ["Sb", 0.625, 0.625, 0.3126], ["Sb", 0.875, 0.875, 0.3126], ["Ga", 0.0, 0.0, 0.2679], ["Ga", 0.25, 0.25, 0.2679], ["Ga", 0.0, 0.5, 0.2679], ["Ga", 0.25, 0.75, 0.2679], ["Ga", 0.5, 0.0, 0.2679], ["Ga", 0.75, 0.25, 0.2679], ["Ga", 0.5, 0.5, 0.2679], ["Ga", 0.75, 0.75, 0.2679], ["Sb", 0.125, 0.375, 0.2233], ["Sb", 0.375, 0.125, 0.2233], ["Sb", 0.125, 0.875, 0.2233], ["Sb", 0.375, 0.625, 0.2233], ["Sb", 0.625, 0.375, 0.2233], ["Sb", 0.875, 0.125, 0.2233], ["Sb", 0.625, 0.875, 0.2233], ["Sb", 0.875, 0.625, 0.2233], ["Ga", 0.0, 0.25, 0.1786], ["Ga", 0.25, 0.0, 0.1786], ["Ga", 0.0, 0.75, 0.1786], ["Ga", 0.25, 0.5, 0.1786], ["Ga", 0.5, 0.25, 0.1786], ["Ga", 0.75, 0.0, 0.1786], ["Ga", 0.5, 0.75, 0.1786], ["Ga", 0.75, 0.5, 0.1786], ["Sb", 0.125, 0.125, 0.134], ["Sb", 0.375, 0.375, 0.134], ["Sb", 0.125, 0.625, 0.134], ["Sb", 0.375, 0.875, 0.134], ["Sb", 0.625, 0.125, 0.134], ["Sb", 0.875, 0.375, 0.134], ["Sb", 0.625, 0.625, 0.134], ["Sb", 0.875, 0.875, 0.134], ["Ga", 0.9922, 0.0077, 0.0912], ["Ga", 0.2544, 0.2471, 0.09], ["Ga", 0.0012, 0.5015, 0.089], ["Ga", 0.2534, 0.7448, 0.0879], ["Ga", 0.497, 0.9933, 0.0858], ["Ga", 0.7468, 0.2542, 0.0925], ["Ga", 0.4862, 0.5102, 0.0869], ["Ga", 0.7476, 0.7476, 0.0851], ["Sb", 0.1374, 0.3799, 0.0475], ["Sb", 0.3769, 0.1279, 0.0431], ["Sb", 0.1156, 0.8802, 0.0496], ["Sb", 0.3803, 0.6432, 0.0374], ["Sb", 0.6265, 0.3781, 0.0492], ["Sb", 0.8676, 0.1342, 0.0479], ["Sb", 0.6087, 0.862, 0.0343], ["Sb", 0.8837, 0.6284, 0.0429], ["Ga", 0.9874, 0.2762, 0.0083], ["Ga", 0.2094, 0.0334, 0.0078], ["Ga", 0.0079, 0.7668, 0.9961], ["Ga", 0.2376, 0.5199, 0.9978], ["Ga", 0.5395, 0.228, 0.0044], ["Ga", 0.7157, 0.0312, 0.0073], ["Ga", 0.5069, 0.8039, 0.9616], ["Ga", 0.7744, 0.4738, 0.0046], ["Ta", 0.7461, 0.0103, 0.4906], ["O", 0.3624, 0.6185, 0.6677], ["O", 0.752, 0.7996, 0.668], ["O", 0.4703, 0.1786, 0.6283], ["O", 0.6632, 0.6506, 0.8136], ["La", 0.6, 0.9415, 0.7628], ["O", 0.0404, 0.3014, 0.948], ["O", 0.1009, 0.5257, 0.494], ["La", 0.3134, 0.4334, 0.7889], ["Ta", 0.8938, 0.7361, 0.6403], ["O", 0.444, 0.2963, 0.5641], ["Ta", 0.1239, 0.1701, 0.9402], ["O", 0.5178, 0.9466, 0.6586], ["Ta", 0.1953, 0.1232, 0.834], ["O", 0.4942, 0.6591, 0.9417], ["O", 0.9037, 0.8954, 0.6188], ["O", 0.1185, 0.121, 0.4605], ["O", 0.1815, 0.5432, 0.6066], ["Ta", 0.1303, 0.5336, 0.548], ["O", 0.3571, 0.8353, 0.9706], ["O", 0.9972, 0.4683, 0.559], ["O", 0.2477, 0.6961, 0.9144], ["O", 0.329, 0.5798, 0.7446], ["O", 0.2832, 0.7502, 0.6034], ["O", 0.0377, 0.7372, 0.6227], ["Ta", 0.5494, 0.7454, 0.5083], ["Ta", 0.5166, 0.682, 0.8153], ["O", 0.4816, 0.1115, 0.7861], ["O", 0.3098, 0.8905, 0.8878], ["Ta", 0.0957, 0.7286, 0.7145], ["O", 0.8772, 0.877, 0.8971], ["O", 0.2777, 0.5383, 0.8648], ["O", 0.4786, 0.3139, 0.7959], ["O", 0.257, 0.2574, 0.9424], ["O", 0.4774, 0.3978, 0.6583], ["O", 0.0898, 0.4823, 0.9011], ["O", 0.0183, 0.1063, 0.632], ["O", 0.8936, 0.2752, 0.5818], ["Ta", 0.8594, 0.0096, 0.9203], ["O", 0.3973, 0.282, 0.8787], ["Ta", 0.92, 0.2374, 0.8013], ["O", 0.7962, 0.6883, 0.6024], ["O", 0.9055, 0.183, 0.751], ["O", 0.8984, 0.396, 0.9861], ["O", 0.5018, 0.8563, 0.8284], ["O", 0.7345, 0.8215, 0.774], ["O", 0.991, 0.0877, 0.9242], ["Ta", 0.4503, 0.1908, 0.836], ["Ta", 0.4517, 0.9384, 0.8707], ["Ta", 0.0022, 0.4811, 0.6754], ["O", 0.0922, 0.5501, 0.9782], ["O", 0.6981, 0.0227, 0.8118], ["O", 0.2939, 0.2544, 0.4941], ["Ta", 0.7042, 0.133, 0.8458], ["O", 0.8, 0.1482, 0.4844], ["Ta", 0.4608, 0.2261, 0.7454], ["O", 0.2627, 0.4493, 0.5427], ["Ta", 0.608, 0.8115, 0.6524], ["Ta", 0.9134, 0.2083, 0.6339], ["O", 0.1278, 0.4172, 0.7806], ["O", 0.8937, 0.5572, 0.9289], ["Ta", 0.8152, 0.7217, 0.8028], ["O", 0.565, 0.4659, 0.5883], ["O", 0.9049, 0.3873, 0.4882], ["O", 0.4771, 0.7263, 0.7648], ["O", 0.7447, 0.2494, 0.7885], ["Ta", 0.2431, 0.8579, 0.9377], ["O", 0.9716, 0.4541, 0.7256], ["O", 0.8584, 0.1732, 0.8462], ["O", 0.0749, 0.6348, 0.7573], ["O", 0.5391, 0.0722, 0.8632], ["O", 0.9555, 0.8118, 0.8019], ["Ta", 0.8673, 0.7147, 0.9121], ["O", 0.4521, 0.4323, 0.4887], ["O", 0.8133, 0.9823, 0.969], ["Ta", 0.7576, 0.2163, 0.73], ["O", 0.1957, 0.7799, 0.6753], ["Ta", 0.263, 0.7937, 0.5461], ["O", 0.6851, 0.0862, 0.7296], ["O", 0.9645, 0.7709, 0.696], ["O", 0.6598, 0.3154, 0.6389], ["O", 0.8617, 0.5964, 0.7785], ["O", 0.7808, 0.4912, 0.5754], ["O", 0.1074, 0.1446, 0.9947], ["O", 0.2435, 0.7945, 0.4922], ["Ta", 0.4453, 0.6311, 0.7169], ["O", 0.9903, 0.348, 0.649], ["O", 0.7969, 0.977, 0.5419], ["O", 0.4505, 0.6804, 0.8673], ["O", 0.8314, 0.9295, 0.456], ["O", 0.4512, 0.8461, 0.4647], ["O", 0.5491, 0.5192, 0.7198], ["O", 0.6743, 0.8275, 0.4919], ["O", 0.1224, 0.5841, 0.682], ["Ta", 0.1279, 0.6146, 0.8724], ["Ta", 0.664, 0.5861, 0.5944], ["O", 0.6296, 0.1296, 0.9839], ["O", 0.0661, 0.1877, 0.811], ["O", 0.481, 0.536, 0.8094], ["O", 0.6006, 0.0348, 0.4781], ["O", 0.7107, 0.6854, 0.9197], ["Ta", 0.2339, 0.6519, 0.6402], ["O", 0.1745, 0.7379, 0.8343], ["O", 0.6794, 0.5323, 0.6512], ["O", 0.7532, 0.3799, 0.7146], ["O", 0.4736, 0.476, 0.9075], ["O", 0.5286, 0.7592, 0.6958], ["O", 0.3474, 0.0609, 0.8478], ["O", 0.7922, 0.1105, 0.6139], ["O", 0.8942, 0.7658, 0.9626], ["O", 0.6571, 0.9072, 0.6059], ["O", 0.292, 0.2276, 0.8135], ["O", 0.4769, 0.2994, 0.9619], ["Ta", 0.4211, 0.0621, 0.6585], ["O", 0.1624, 0.1535, 0.8842], ["O", 0.6831, 0.4883, 0.9613], ["O", 0.5721, 0.6986, 0.62], ["O", 0.6047, 0.2538, 0.848], ["O", 0.5203, 0.889, 0.9154], ["O", 0.1498, 0.6844, 0.548], ["Ta", 0.1031, 0.8366, 0.8034], ["O", 0.5859, 0.2783, 0.7202], ["Ta", 0.6223, 0.5591, 0.9202], ["O", 0.1433, 0.976, 0.8205], ["O", 0.1174, 0.8072, 0.9611], ["O", 0.4213, 0.1031, 0.7109], ["O", 0.304, 0.4839, 0.9478], ["Ta", 0.3676, 0.356, 0.5228], ["O", 0.6211, 0.6621, 0.547], ["Ta", 0.8574, 0.3878, 0.5482], ["O", 0.4223, 0.7794, 0.5391], ["Ta", 0.0084, 0.5047, 0.7811], ["Ta", 0.5249, 0.3292, 0.6146], ["La", 0.1234, 0.9259, 0.6243], ["O", 0.0425, 0.5675, 0.8311], ["O", 0.1994, 0.9198, 0.563], ["O", 0.8367, 0.2007, 0.6815], ["Ta", 0.7881, 0.9707, 0.5962], ["O", 0.7337, 0.3326, 0.5224], ["O", 0.024, 0.7003, 0.8967], ["O", 0.1474, 0.8389, 0.7511], ["O", 0.3472, 0.3138, 0.7352], ["La", 0.6465, 0.4252, 0.8136], ["O", 0.9029, 0.5798, 0.6581], ["O", 0.8328, 0.7054, 0.8563], ["Ta", 0.6336, 0.4223, 0.684], ["O", 0.5463, 0.6354, 0.4729], ["O", 0.6698, 0.4928, 0.8752], ["O", 0.2128, 0.0134, 0.9506], ["O", 0.2859, 0.0165, 0.6444], ["Ta", 0.3691, 0.6011, 0.9042], ["Ta", 0.3768, 0.3481, 0.9282], ["O", 0.7397, 0.0764, 0.8963], ["O", 0.9132, 0.3879, 0.8042], ["Ta", 0.0037, 0.4666, 0.9465]]}, "structure_after_r2scan": {"lattice_angstrom": [[12.272, 0.0, 0.0], [0.0, 12.272, 0.0], [0.0, 0.0, 34.351]], "sites_fractional": [["Ga", 0.0229, 0.0386, 0.4288], ["Ga", 0.2186, 0.2034, 0.4465], ["Ga", 0.9971, 0.4726, 0.455], ["Ga", 0.3048, 0.7951, 0.4432], ["Ga", 0.5056, 0.9724, 0.4388], ["Ga", 0.7737, 0.2919, 0.4696], ["Ga", 0.4968, 0.5076, 0.4436], ["Ga", 0.7582, 0.7928, 0.4409], ["Sb", 0.1234, 0.3653, 0.4046], ["Sb", 0.377, 0.1171, 0.404], ["Sb", 0.1368, 0.8762, 0.4007], ["Sb", 0.365, 0.623, 0.4005], ["Sb", 0.6401, 0.3756, 0.4113], ["Sb", 0.865, 0.1487, 0.3988], ["Sb", 0.6283, 0.8731, 0.3885], ["Sb", 0.8818, 0.627, 0.4118], ["Ga", 0.0024, 0.2521, 0.3552], ["Ga", 0.2533, 0.0029, 0.3555], ["Ga", 0.0017, 0.748, 0.3597], ["Ga", 0.2408, 0.494, 0.3574], ["Ga", 0.5055, 0.2511, 0.3612], ["Ga", 0.7609, 0.0106, 0.354], ["Ga", 0.4918, 0.7403, 0.3545], ["Ga", 0.7555, 0.5046, 0.3616], ["Sb", 0.125, 0.125, 0.3126], ["Sb", 0.375, 0.375, 0.3126], ["Sb", 0.125, 0.625, 0.3126], ["Sb", 0.375, 0.875, 0.3126], ["Sb", 0.625, 0.125, 0.3126], ["Sb", 0.875, 0.375, 0.3126], ["Sb", 0.625, 0.625, 0.3126], ["Sb", 0.875, 0.875, 0.3126], ["Ga", 0.0, 0.0, 0.2679], ["Ga", 0.25, 0.25, 0.2679], ["Ga", 0.0, 0.5, 0.2679], ["Ga", 0.25, 0.75, 0.2679], ["Ga", 0.5, 0.0, 0.2679], ["Ga", 0.75, 0.25, 0.2679], ["Ga", 0.5, 0.5, 0.2679], ["Ga", 0.75, 0.75, 0.2679], ["Sb", 0.125, 0.375, 0.2233], ["Sb", 0.375, 0.125, 0.2233], ["Sb", 0.125, 0.875, 0.2233], ["Sb", 0.375, 0.625, 0.2233], ["Sb", 0.625, 0.375, 0.2233], ["Sb", 0.875, 0.125, 0.2233], ["Sb", 0.625, 0.875, 0.2233], ["Sb", 0.875, 0.625, 0.2233], ["Ga", 0.0, 0.25, 0.1786], ["Ga", 0.25, 0.0, 0.1786], ["Ga", 0.0, 0.75, 0.1786], ["Ga", 0.25, 0.5, 0.1786], ["Ga", 0.5, 0.25, 0.1786], ["Ga", 0.75, 0.0, 0.1786], ["Ga", 0.5, 0.75, 0.1786], ["Ga", 0.75, 0.5, 0.1786], ["Sb", 0.125, 0.125, 0.134], ["Sb", 0.375, 0.375, 0.134], ["Sb", 0.125, 0.625, 0.134], ["Sb", 0.375, 0.875, 0.134], ["Sb", 0.625, 0.125, 0.134], ["Sb", 0.875, 0.375, 0.134], ["Sb", 0.625, 0.625, 0.134], ["Sb", 0.875, 0.875, 0.134], ["Ga", 0.9926, 0.0067, 0.0924], ["Ga", 0.256, 0.2464, 0.0906], ["Ga", 0.0016, 0.5021, 0.09], ["Ga", 0.2535, 0.7465, 0.0879], ["Ga", 0.4951, 0.9924, 0.0851], ["Ga", 0.7432, 0.2572, 0.0937], ["Ga", 0.4872, 0.5104, 0.0871], ["Ga", 0.7479, 0.7463, 0.0851], ["Sb", 0.1406, 0.3821, 0.0487], ["Sb", 0.3739, 0.1279, 0.042], ["Sb", 0.1151, 0.8838, 0.0491], ["Sb", 0.3825, 0.6442, 0.0372], ["Sb", 0.6257, 0.3772, 0.048], ["Sb", 0.8643, 0.133, 0.051], ["Sb", 0.607, 0.8605, 0.0335], ["Sb", 0.8836, 0.624, 0.0424], ["Ga", 0.9886, 0.2714, 0.0149], ["Ga", 0.2005, 0.0418, 0.0075], ["Ga", 0.0064, 0.7637, 0.9983], ["Ga", 0.2399, 0.5193, 0.998], ["Ga", 0.5382, 0.2257, 0.0041], ["Ga", 0.7154, 0.0313, 0.0098], ["Ga", 0.505, 0.8082, 0.9604], ["Ga", 0.7803, 0.4645, 0.0042], ["Ta", 0.742, 0.0051, 0.488], ["O", 0.342, 0.6315, 0.6655], ["O", 0.7468, 0.7992, 0.6661], ["O", 0.4709, 0.1855, 0.6253], ["O", 0.6567, 0.6564, 0.8132], ["La", 0.5983, 0.9557, 0.7619], ["O", 0.0457, 0.3091, 0.9371], ["O", 0.0967, 0.5274, 0.4899], ["La", 0.3086, 0.4429, 0.7867], ["Ta", 0.8883, 0.7389, 0.6384], ["O", 0.4423, 0.2994, 0.5588], ["Ta", 0.1206, 0.1778, 0.9378], ["O", 0.5191, 0.9576, 0.6594], ["Ta", 0.1817, 0.1282, 0.8314], ["O", 0.495, 0.6632, 0.9402], ["O", 0.9041, 0.8966, 0.617], ["O", 0.1079, 0.1163, 0.4603], ["O", 0.1704, 0.551, 0.6034], ["Ta", 0.1241, 0.5347, 0.5437], ["O", 0.3556, 0.8389, 0.9703], ["O", 0.9877, 0.4786, 0.5546], ["O", 0.2488, 0.6984, 0.914], ["O", 0.3217, 0.5919, 0.7436], ["O", 0.263, 0.7653, 0.6017], ["O", 0.0375, 0.7323, 0.6233], ["Ta", 0.5373, 0.7514, 0.503], ["Ta", 0.5106, 0.6916, 0.8124], ["O", 0.4771, 0.1197, 0.784], ["O", 0.2984, 0.8967, 0.8882], ["Ta", 0.0859, 0.7395, 0.7133], ["O", 0.8772, 0.8784, 0.8997], ["O", 0.2791, 0.5433, 0.8635], ["O", 0.4702, 0.3206, 0.795], ["O", 0.2606, 0.2553, 0.9422], ["O", 0.4691, 0.4046, 0.652], ["O", 0.0947, 0.4965, 0.9019], ["O", 0.0203, 0.1167, 0.6293], ["O", 0.8892, 0.2908, 0.5815], ["Ta", 0.8604, 0.0083, 0.9247], ["O", 0.3959, 0.2863, 0.8775], ["Ta", 0.9038, 0.2512, 0.8004], ["O", 0.7942, 0.6941, 0.5994], ["O", 0.8956, 0.1935, 0.7501], ["O", 0.907, 0.386, 0.986], ["O", 0.4907, 0.863, 0.8261], ["O", 0.7274, 0.8308, 0.7752], ["O", 0.9886, 0.0908, 0.9247], ["Ta", 0.4386, 0.1943, 0.8339], ["Ta", 0.4383, 0.9409, 0.8694], ["Ta", 0.9902, 0.488, 0.6764], ["O", 0.0939, 0.5485, 0.9796], ["O", 0.6888, 0.027, 0.8156], ["O", 0.2858, 0.2404, 0.4933], ["Ta", 0.6863, 0.126, 0.8538], ["O", 0.7955, 0.1434, 0.4825], ["Ta", 0.4605, 0.2381, 0.7432], ["O", 0.2457, 0.4367, 0.5415], ["Ta", 0.6038, 0.8191, 0.6502], ["Ta", 0.9132, 0.2168, 0.6314], ["O", 0.1257, 0.4305, 0.7753], ["O", 0.8967, 0.5586, 0.9296], ["Ta", 0.8086, 0.7303, 0.8042], ["O", 0.5567, 0.4775, 0.5836], ["O", 0.8985, 0.3881, 0.4856], ["O", 0.4727, 0.7329, 0.7618], ["O", 0.7456, 0.2987, 0.7791], ["Ta", 0.2384, 0.8607, 0.939], ["O", 0.9577, 0.4664, 0.7269], ["O", 0.8257, 0.1941, 0.8432], ["O", 0.0688, 0.6521, 0.759], ["O", 0.5241, 0.0778, 0.8661], ["O", 0.948, 0.819, 0.8034], ["Ta", 0.8686, 0.716, 0.9131], ["O", 0.4275, 0.4304, 0.4828], ["O", 0.821, 0.9807, 0.974], ["Ta", 0.7543, 0.236, 0.7261], ["O", 0.1838, 0.7921, 0.6747], ["Ta", 0.2554, 0.8029, 0.5422], ["O", 0.676, 0.1076, 0.7308], ["O", 0.9534, 0.7781, 0.695], ["O", 0.6549, 0.327, 0.6326], ["O", 0.8586, 0.6061, 0.7804], ["O", 0.7695, 0.5042, 0.5668], ["O", 0.0994, 0.1579, 0.9932], ["O", 0.2345, 0.8132, 0.4889], ["Ta", 0.4323, 0.6413, 0.7123], ["O", 0.9871, 0.3544, 0.65], ["O", 0.7908, 0.9718, 0.5395], ["O", 0.4474, 0.6875, 0.8655], ["O", 0.8308, 0.9257, 0.4539], ["O", 0.4448, 0.8457, 0.4616], ["O", 0.5362, 0.5301, 0.7127], ["O", 0.6672, 0.8257, 0.4871], ["O", 0.1097, 0.5915, 0.6821], ["Ta", 0.1316, 0.6244, 0.8723], ["Ta", 0.6557, 0.5968, 0.5889], ["O", 0.6311, 0.1281, 0.9844], ["O", 0.0485, 0.1936, 0.8129], ["O", 0.4741, 0.5449, 0.8075], ["O", 0.596, 0.0317, 0.4769], ["O", 0.7122, 0.6854, 0.9224], ["Ta", 0.2109, 0.6631, 0.6367], ["O", 0.1731, 0.7457, 0.833], ["O", 0.6697, 0.5456, 0.6456], ["O", 0.7506, 0.3915, 0.7033], ["O", 0.4745, 0.4798, 0.9067], ["O", 0.5193, 0.7669, 0.6924], ["O", 0.3388, 0.0636, 0.8441], ["O", 0.798, 0.1149, 0.6097], ["O", 0.8942, 0.7657, 0.9635], ["O", 0.6564, 0.9199, 0.6064], ["O", 0.2822, 0.2326, 0.812], ["O", 0.4791, 0.2998, 0.9609], ["Ta", 0.4214, 0.072, 0.6565], ["O", 0.1604, 0.1515, 0.8828], ["O", 0.6848, 0.4847, 0.9619], ["O", 0.5664, 0.7122, 0.6158], ["O", 0.5989, 0.2514, 0.8447], ["O", 0.5109, 0.8912, 0.9134], ["O", 0.1529, 0.6848, 0.5425], ["Ta", 0.0961, 0.8401, 0.8015], ["O", 0.5811, 0.2972, 0.7172], ["Ta", 0.6245, 0.5594, 0.9217], ["O", 0.1349, 0.9809, 0.818], ["O", 0.1183, 0.802, 0.9633], ["O", 0.4177, 0.1186, 0.7083], ["O", 0.3063, 0.4841, 0.9479], ["Ta", 0.3542, 0.3506, 0.519], ["O", 0.613, 0.6754, 0.5437], ["Ta", 0.8495, 0.3944, 0.5443], ["O", 0.412, 0.7836, 0.5364], ["Ta", 0.0064, 0.5168, 0.7812], ["Ta", 0.5193, 0.3363, 0.6086], ["La", 0.1266, 0.9359, 0.6217], ["O", 0.0479, 0.5716, 0.8312], ["O", 0.1897, 0.9286, 0.5597], ["O", 0.8336, 0.2051, 0.6781], ["Ta", 0.7892, 0.974, 0.5938], ["O", 0.7297, 0.3273, 0.5201], ["O", 0.0226, 0.7071, 0.8959], ["O", 0.1356, 0.8525, 0.7488], ["O", 0.346, 0.3244, 0.7333], ["La", 0.638, 0.4332, 0.8154], ["O", 0.8906, 0.5856, 0.6579], ["O", 0.8241, 0.7137, 0.8576], ["Ta", 0.624, 0.4344, 0.6772], ["O", 0.5323, 0.6325, 0.4723], ["O", 0.6743, 0.4949, 0.8767], ["O", 0.2058, 0.0149, 0.9519], ["O", 0.2873, 0.0239, 0.6419], ["Ta", 0.3717, 0.6045, 0.9025], ["Ta", 0.3768, 0.349, 0.9281], ["O", 0.7369, 0.0756, 0.9028], ["O", 0.9213, 0.3991, 0.8072], ["Ta", 0.0078, 0.4676, 0.9464]]}, "definitions": "The barrier for holes is the channel's valence edge less the insulator's, and that for electrons is the insulator's conduction edge less the channel's. By our own rule, the glass's valence edge passes over one filled level for every 20 anions, which in oxides usually puts it 0.2 to 0.7 eV under the highest, and with nitrogen can put it further. Its conduction edge passes over up to as many empty levels that are spread over fewer than ten atoms.", "run_times": ["r²SCAN and HSE06 on the channel's crystal in our DFT code (8 atoms): 64 s on 16 vCPUs (AMD EPYC).", "melt, quench and vibrations of the glass with PET-MAD, 6 runs (102 atoms): 1,970 to 2,643 s each on 4 vCPUs (AMD EPYC).", "r²SCAN relaxation of the glass in our DFT code, 6 runs (102 atoms): 142 to 890 s each on 16 vCPUs (AMD EPYC, Intel Xeon).", "levels of the glass in our DFT code, once with HSE06 and twice with dielectric-dependent PBE0, 6 runs (102 atoms): 246 to 553 s each on 16 vCPUs (AMD EPYC).", "melt and quench of the insulator on the channel with PET-MAD, 10 runs (243 atoms): 782 to 2,846 s each on 16 vCPUs (AMD EPYC, Intel Xeon).", "r²SCAN relaxation of the stack in our DFT code, 10 runs (243 atoms): 350 to 1,229 s each on 16 vCPUs (AMD EPYC, Intel Xeon)."]}